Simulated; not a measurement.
{"title": "On amorphous AlOF, SiCl(CH₃)₃ hands one Cl to one Al atom, and leaves with one of the surface's halogen atoms", "sort": "barrier of a ligand exchange", "process": "A model of a step in thermal atomic layer etching. Materials and reagents are varied systematically, so this pair needn't be a known or workable etch.", "equation": "F* + SiCl(CH₃)₃ → Cl* + SiF(CH₃)₃", "notation": "A star marks what is bound to the surface. Each gas is the one written molecule, though some would condense or form dimers, as those of Al and Ga do strongly.", "surface": "amorphous AlOF. The reacting atom is one of the top Al atoms, chosen for its bonds to F. It starts with 4 F and 2 O as neighbours, of which 1 F is terminal. Only paths that hand the ligand to that atom were searched. A deeper search found a form 0.21 eV lower in r²SCAN+rVV10, from which no path was sought.", "series": [{"series": "On fluorides and fluorinated surfaces, SiCl(CH₃)₃ hands one Cl to a metal atom, and leaves with one of the surface's halogen atoms", "what_changes": "the surface", "here": "amorphous AlOF"}, {"series": "On amorphous AlOF, a reagent hands one Cl to one Al atom, and leaves with one of the surface's halogen atoms", "what_changes": "the reagent", "here": "SiCl(CH₃)₃"}, {"series": "On amorphous AlOF, a compound of Si hands one Cl to one Al atom, and leaves with one of the surface's halogen atoms", "what_changes": "the ligands that stay", "here": "SiCl(CH₃)₃"}, {"series": "On amorphous AlOF, Si(CH₃)₃L hands one L to one Al atom, and leaves with one of the surface's halogen atoms", "what_changes": "the ligand L", "here": "Cl"}], "method": {"slab": "The slab is the lowest of 16 melts that were quenched within about 25 ps by the learned potential PET-MAD with D3(BJ). Both its sides were relaxed in r²SCAN+rVV10 before its lowest atoms were held. For this record DFT relaxed all but the 50 held atoms of the slab's 108 (Al₃₆O₃₆F₃₆), in a periodic cell of 11.80 by 11.80 Å at 90° (1.39 nm²) that is 27.5 Å high.", "dft": "Plane-wave PAW DFT, with a cutoff of 570 eV (around which the plane waves fade out), the Γ point alone, Gaussian smearing of 0.02 eV and a dipole correction. Each gas is one molecule in a box, at the same cutoff. Structures were converged on r²SCAN+rVV10's own forces, to 0.03 eV/Å unless a doubt says otherwise, by our optimiser, in which a learned potential only chooses the next point. Each energy is then a single point with a search for lower electronic states, magnetic ones included. The values in HSE06-D3(BJ), rev-vdW-DF2, RPBE and ωB97M-V are such single points on r²SCAN+rVV10's structures, and not those methods' own minima or saddles. RPBE has no dispersion term, so can put a state that dispersion binds, as it does a large adsorbed molecule, far too high.", "search": "Paths were searched with the potential PET-MAD (PET-MAD-S 1.6, learned from r²SCAN without spin), with D3(BJ) added. From 15 choices of reacting atoms it relaxed 260 poses with the bonds half made, tried to climb from 35 of them to saddles, and drove the bonds from 20 other starts, and found 27 paths, repeats included. The choices were of these sorts: Si goes to a terminal F of the same Al atom; Si goes to a bridging F of the same Al atom; Si goes to a terminal F that isn't bonded to that Al atom; Si goes to a bridging F that isn't bonded to that Al atom. 5 of the lowest paths were then tried in DFT. The record gives one that runs downhill from the gas if there is one, and otherwise the lowest, preferring those without side reactions. Each saddle has a negative curvature in DFT, and was followed down on both sides. A lower path, or another reaction altogether, may exist. Any barrier between the gas and the path's start wasn't searched for in DFT. Where a path's products lie above its saddle, it was ranked mostly by their energy in the potential. The potential also searched for deeper bound states, from about 30 starts in which the ligand had already passed. In r²SCAN+rVV10, none had a rise to the products over 0.1 eV above the path's largest. DFT relaxed the adsorbed complex from a given start, which was adapted from a like gas's structure on this face.", "zero_point_terms": "They are harmonic, from the vibrations of 13 atoms at and around the reacting bonds, with all the others held. None is given for a value whose free molecule isn't wholly among those atoms.", "warnings": "The optimiser's points go through the program's interface for dynamics, which can warn of a trajectory's energy whenever the search jumps to an unrelated structure. A real change of electronic state at a given structure shows against its single point, and is then listed as a doubt."}, "known_errors": ["This sort missed our check against the temperatures at which chlorosilanes begin to exchange Cl for F on fluoride powders, which tests only an order. Over 14 cases, the path's highest point over the free reagent in r²SCAN+rVV10 put 16 of 22 like pairs (73%) in the measured order, where the mark was 75% and chance gives 50%. No other reagent or sort of surface was tested. Si(CH₃)₄, which doesn't react, lay above SiCl₄ on 5 of the 5 fluorides that have both values, where the mark was 5 of 6. No single step's measured barrier was found.", "A search with twice the effort and another seed led DFT to a highest saddle or a product over 0.1 eV lower in 8 of 28 repeated cases (by up to 1.19 eV), and to another sort of outcome in 3. On bare oxides alone, it found a lower one in 4 of 7. A finer k-mesh changed 14 cases' energies by 0.003 eV on average (0.4% of their mean size), and by at most 0.01.", "Molecules and crystals passed our check of the changes between like cases, against measured or tabulated enthalpies, which include the vibrations that these energies lack. r²SCAN+rVV10's mean errors, with their shares of the enthalpies' mean size, were 0.17 eV (5%) for 19 sublimations of halides, 0.10 eV (9%) for 13 gaseous dimers and adducts, 0.31 eV (33%) for 9 gas reactions that each exchange two to four F for Cl (half of it from InF₃ alone) and 0.33 eV (35%) for 4 reactions that form gaseous acetylacetonates. In the first two groups its values mostly lie above the enthalpies. On r²SCAN+rVV10's structures the four shares were 4, 8, 50 and 52% in HSE06-D3(BJ); 11, 10, 39 and 46% in rev-vdW-DF2; 43, 42, 41 and 53% in RPBE; 4, 5, 35 and 24% in ωB97M-V.", "Energies are electronic ones, extrapolated to no smearing, with no zero-point, thermal or entropy terms and no spin–orbit coupling. They hold for this slab and coverage, and the slab's size wasn't varied for this case."], "doubts": ["An amorphous surface has many unlike sites, and this is one site of one small model.", "Some of these results are doubtful; see the notes after them."], "reacting_bonds": {"site_and_mechanism": "Si goes to a bridging F of the same Al atom", "bonds_to_form": ["Cl110–Al1", "Si109–F57"], "bonds_to_break": ["Si109–Cl110"], "bonds_free_to_break_or_stay": ["F57–Al1"]}, "outcome": "One saddle was found on the path.", "values": [{"quantity": "barrier", "definition": "The energy of the saddle less that of the adsorbed complex. The path itself starts 0.73 eV above the latter, and no barrier between those two was calculated.", "eV": {"r²SCAN+rVV10": 1.49, "HSE06-D3(BJ)": 1.49, "rev-vdW-DF2": 1.52, "RPBE": 2.13, "ωB97M-V": 1.41}, "agreement": "The slab's 4 methods with dispersion span 0.11 eV, or 7% of r²SCAN+rVV10's value.", "zero_point_term_to_add_eV": {"r²SCAN+rVV10": -0.03}}, {"quantity": "saddle's energy from the gas", "definition": "The energy of the saddle less that of the reactants apart. It's negative where the saddle lies below the gas's level.", "eV": {"r²SCAN+rVV10": 0.42, "HSE06-D3(BJ)": 0.43, "rev-vdW-DF2": 0.49, "RPBE": 1.7, "ωB97M-V": 0.34}, "agreement": "The slab's 4 methods with dispersion agree on the sign, and span 0.15 eV, or 36% of r²SCAN+rVV10's value. RPBE, without dispersion, has the same sign as r²SCAN+rVV10."}, {"quantity": "reverse barrier", "definition": "The energy of the saddle less that of the path's end.", "eV": {"r²SCAN+rVV10": 1.77, "HSE06-D3(BJ)": 1.85, "rev-vdW-DF2": 1.65, "RPBE": 1.88, "ωB97M-V": 1.73}, "agreement": "The slab's 4 methods with dispersion span 0.20 eV, or 11% of r²SCAN+rVV10's value.", "zero_point_term_to_add_eV": {"r²SCAN+rVV10": -0.03}}, {"quantity": "adsorption energy", "definition": "The energy of the adsorbed complex less that of the reactants apart. It's negative where the gas binds, before it reacts. The whole face wasn't searched.", "eV": {"r²SCAN+rVV10": -1.06, "HSE06-D3(BJ)": -1.06, "rev-vdW-DF2": -1.03, "RPBE": -0.44, "ωB97M-V": -1.06}, "agreement": "The slab's 4 methods with dispersion agree on the sign, and span 0.03 eV, or 3% of r²SCAN+rVV10's value. RPBE, without dispersion, has the same sign as r²SCAN+rVV10."}, {"quantity": "reaction energy", "definition": "The energy of the products apart less that of the reactants apart. It's negative where the step releases energy. The surface after was relaxed from this path's end, and may not be in its lowest form.", "eV": {"r²SCAN+rVV10": -0.06, "HSE06-D3(BJ)": -0.11, "rev-vdW-DF2": -0.04, "RPBE": 0.09, "ωB97M-V": -0.1}, "agreement": "The slab's 4 methods with dispersion agree on the sign, and span 0.07 eV. RPBE, without dispersion, has the opposite sign to r²SCAN+rVV10."}, {"quantity": "reaction energy before anything leaves", "definition": "The energy of the path's end less that of the reactants apart.", "eV": {"r²SCAN+rVV10": -1.35, "HSE06-D3(BJ)": -1.42, "rev-vdW-DF2": -1.15, "RPBE": -0.19, "ωB97M-V": -1.38}, "agreement": "The slab's 4 methods with dispersion agree on the sign, and span 0.27 eV, or 20% of r²SCAN+rVV10's value. RPBE, without dispersion, has the same sign as r²SCAN+rVV10."}, {"quantity": "desorption energy of what leaves", "definition": "The energy of the products apart less that of the path's end. It includes the surface's relaxation afterwards, and no barrier to it was searched for.", "eV": {"r²SCAN+rVV10": 1.29, "HSE06-D3(BJ)": 1.31, "rev-vdW-DF2": 1.12, "RPBE": 0.28, "ωB97M-V": 1.29}, "agreement": "The slab's 4 methods with dispersion agree on the sign, and span 0.19 eV, or 15% of r²SCAN+rVV10's value. RPBE, without dispersion, has the same sign as r²SCAN+rVV10."}, {"quantity": "reaction energy once the surface has settled", "definition": "The same equation's energy, with the surface after in the lowest form that a separate search found for the ligand on that atom. It was relaxed by DFT, at a cutoff of 570 eV throughout, and no path to it was calculated. This record's doubts don't cover that form. It counts from the lower form of the starting surface, and not from the path's own. In that form, 1 of the surface's own O has changed site. That state's energy includes this, on which the methods can differ much. Any moves count from a rebuilt surface, 0.21 eV below the prepared one in r²SCAN+rVV10, in which the Al atom has 4 F and 2 O as neighbours. An O and an F have also traded sites about 5 Å from that atom, which gives 0.05 eV of that gain.", "eV": {"r²SCAN+rVV10": -0.11, "rev-vdW-DF2": -0.03, "RPBE": 0.05, "HSE06-D3(BJ)": -0.12, "ωB97M-V": -0.11}, "agreement": "The slab's 4 methods with dispersion agree on the sign, and span 0.09 eV, or 82% of r²SCAN+rVV10's value. RPBE, without dispersion, has the opposite sign to r²SCAN+rVV10."}], "states": {"about": "All of these are r²SCAN+rVV10's, unless a key names another method. An atom's number is its place in the cell, and a bonded neighbour is any atom within about 1.3 times the sum of the covalent radii, which at a saddle can be a mere contact. Energies count from the surface before the step, with any arriving gas far away. An imaginary wavenumber is from DFT's curvature along a direction that the optimiser's model gave, so its size is a lower limit. A slab's gap and edges are those of the whole thin slab at its k-points, surface states and underside included, so they aren't the material's own. Where a molecule has no bound empty level, its LUMO is a state of its box. The dipole is the whole cell's, and is positive where its positive end is on top.", "in_order": [{"state": "the surface before the step", "is": "a minimum", "lengths_Å": {"F57–Al1": 2.08}, "bonded_neighbours_Å": {"Al1": "F51 1.69, F59 1.93, F38 1.98, F57 2.08, O92 1.82, O83 1.91", "F57": "Al3 1.75, Al1 2.08"}, "bader_charges_e": {"Al1": 2.63, "F57": -0.89}, "gap_eV": {"r²SCAN+rVV10": 4.65, "HSE06-D3(BJ)": 5.74}, "band_edges_from_the_vacuum_eV": {"r²SCAN+rVV10": {"highest_filled": -7.95, "lowest_empty": -3.31}, "HSE06-D3(BJ)": {"highest_filled": -8.81, "lowest_empty": -3.07}}, "dipole_e_Å": -0.02}, {"state": "the arriving gas", "is": "a molecule of SiC₃H₉Cl", "lengths_Å": {"Si109–Cl110": 2.08}, "bonded_neighbours_Å": {"Si109": "C115 1.86, C111 1.86, C119 1.86, Cl110 2.08", "Cl110": "Si109 2.08"}, "bader_charges_e": {"Si109": 2.96, "Cl110": -0.81}, "homo_lumo_gap_eV": {"r²SCAN+rVV10": 7.08, "HSE06-D3(BJ)": 7.34}}, {"state": "the adsorbed complex", "is": "a minimum off the path, the lowest that was found with the gas whole, which may lie at another site", "energy_eV": -1.06, "lengths_Å": {"Si109–Cl110": 2.21, "Cl110–Al35": 2.3, "Si109–Al35": 3.79}, "bonded_neighbours_Å": {"Al35": "F41 1.79, F37 1.81, O104 1.79, O102 1.83, Cl110 2.30", "Si109": "C119 1.84, C111 1.84, C115 1.85, Cl110 2.21", "Cl110": "Si109 2.21, Al35 2.30"}, "bader_charges_e": {"Al35": 2.6, "Si109": 2.92, "Cl110": -0.81, "sum over the atoms from the gas": 0.07}, "gap_eV": {"r²SCAN+rVV10": 4.65, "HSE06-D3(BJ)": 5.74}, "dipole_e_Å": 1.22, "other_bonds_since_the_reactants": "Al17–F54 and Al35–Cl110 formed, and Al35–F54 parted"}, {"state": "the path's start", "is": "a minimum", "energy_eV": -0.34, "lengths_Å": {"Cl110–Al1": 3.97, "Si109–F57": 3.64, "Si109–Cl110": 2.08, "F57–Al1": 2.14}}, {"state": "the saddle", "is": "a saddle", "energy_eV": 0.42, "lengths_Å": {"Cl110–Al1": 2.68, "Si109–F57": 2.12, "Si109–Cl110": 2.45, "F57–Al1": 3.51}, "angles_deg": {"Si109–Cl110–Al1": 121, "F57–Al1–Cl110": 47, "Cl110–Si109–F57": 69, "Al1–F57–Si109": 103}, "imaginary_wavenumber_per_cm": 144, "bonded_neighbours_Å": {"Al1": "F51 1.71, F38 1.95, F59 1.96, O92 1.82, O83 1.84, Cl110 2.68", "F57": "Al3 1.83, Si109 2.12", "Si109": "C119 1.85, C111 1.86, C115 1.87, F57 2.12, Cl110 2.45", "Cl110": "Si109 2.45, Al3 2.49, Al1 2.68"}, "bader_charges_e": {"Al1": 2.62, "F57": -0.9, "Si109": 2.9, "Cl110": -0.78}, "gap_eV": {"r²SCAN+rVV10": 4.7, "HSE06-D3(BJ)": 5.8}, "dipole_e_Å": 0.48, "other_bonds_since_the_reactants": "Al3–Cl110 formed"}, {"state": "the path's end", "is": "a minimum", "energy_eV": -1.35, "lengths_Å": {"Cl110–Al1": 2.61, "Si109–F57": 1.72, "Si109–Cl110": 4.47, "F57–Al1": 5.85}, "bonded_neighbours_Å": {"Al1": "F51 1.71, F38 1.94, F59 1.96, O92 1.83, O83 1.85, Cl110 2.61", "F57": "Si109 1.72, Al17 1.89", "Si109": "F57 1.72, C119 1.84, C111 1.84, C115 1.85", "Cl110": "Al3 2.21, Al1 2.61"}, "bader_charges_e": {"Al1": 2.62, "F57": -0.92, "Si109": 3.02, "Cl110": -0.83}, "gap_eV": {"r²SCAN+rVV10": 4.71, "HSE06-D3(BJ)": 5.81}, "dipole_e_Å": 0.69, "other_bonds_since_the_reactants": "Al3–Cl110 and Al17–F57 formed, and Al3–F57 parted"}, {"state": "the surface after the step", "is": "a minimum", "lengths_Å": {"Cl110–Al1": 2.6}, "bonded_neighbours_Å": {"Al1": "F51 1.71, F38 1.93, F59 1.96, O92 1.83, O83 1.86, Cl110 2.60", "Cl110": "Al3 2.19, Al1 2.60"}, "bader_charges_e": {"Al1": 2.62, "Cl110": -0.82}, "gap_eV": {"r²SCAN+rVV10": 4.67, "HSE06-D3(BJ)": 5.76}, "band_edges_from_the_vacuum_eV": {"r²SCAN+rVV10": {"highest_filled": -8.01, "lowest_empty": -3.34}, "HSE06-D3(BJ)": {"highest_filled": -8.86, "lowest_empty": -3.1}}, "dipole_e_Å": -0.07, "other_bonds_since_the_reactants": "Al3–Cl110 formed"}, {"state": "the leaving gas", "is": "a molecule of SiC₃H₉F", "lengths_Å": {"Si109–F57": 1.61}, "bonded_neighbours_Å": {"F57": "Si109 1.61", "Si109": "F57 1.61, C115 1.86, C119 1.86, C111 1.86"}, "bader_charges_e": {"F57": -0.88, "Si109": 3.06}, "homo_lumo_gap_eV": {"r²SCAN+rVV10": 7.31, "HSE06-D3(BJ)": 7.63}}]}, "structures": {"about": "Positions in Å of the reacting groups and the atoms that hold them, with the vacuum along +z. The minima and saddles are r²SCAN+rVV10's. The slab is periodic in its plane, so two bonded atoms may be printed a cell apart.", "the path's start": "Al1 8.34 4.40 13.26; Al3 8.19 7.27 13.66; Al17 9.29 9.74 13.34; F38 10.27 4.69 13.21; F51 8.58 2.86 13.95; F57 8.68 5.95 14.69; F59 6.56 4.74 13.95; O83 7.48 3.70 11.72; O92 8.25 5.94 12.30; Si109 10.83 5.16 17.52; Cl110 9.51 3.65 16.98; C111 9.84 6.65 18.02; H112 9.19 6.44 18.87; H113 10.50 7.48 18.29; H114 9.20 6.99 17.19; C115 11.87 4.52 18.92; H116 12.43 3.63 18.61; H117 12.59 5.28 19.24; H118 11.26 4.25 19.78; C119 11.88 5.54 16.03; H120 12.67 6.25 16.26; H121 12.33 4.62 15.65; H122 11.25 5.97 15.24", "the saddle": "Al1 8.32 4.29 13.19; Al3 8.37 7.31 13.74; Al17 9.27 9.78 13.28; F38 10.25 4.58 13.25; F51 8.54 2.73 13.87; F57 10.09 7.10 14.33; F59 6.50 4.64 13.82; O83 7.51 3.70 11.65; O92 8.33 5.94 12.44; Si109 10.40 6.65 16.38; Cl110 8.36 5.59 15.54; C111 10.99 8.41 16.41; H112 10.16 9.11 16.33; H113 11.48 8.60 17.38; H114 11.72 8.62 15.63; C115 9.65 6.37 18.07; H116 9.37 5.33 18.23; H117 10.40 6.65 18.82; H118 8.77 6.99 18.23; C119 11.67 5.35 16.04; H120 12.36 5.34 16.89; H121 11.22 4.36 15.96; H122 12.26 5.56 15.15", "the path's end": "Al1 8.32 4.34 13.21; Al3 8.16 7.32 13.70; Al17 9.48 9.70 13.61; F38 10.24 4.60 13.12; F51 8.54 2.81 13.94; F57 10.55 9.40 15.14; F59 6.53 4.71 13.91; O83 7.50 3.70 11.68; O92 8.24 5.97 12.37; Si109 10.64 9.68 16.83; Cl110 8.86 5.90 15.23; C111 10.59 11.51 17.01; H112 9.64 11.93 16.67; H113 10.69 11.76 18.07; H114 11.42 11.99 16.49; C115 9.15 8.87 17.56; H116 9.08 7.81 17.30; H117 9.21 8.95 18.65; H118 8.23 9.37 17.24; C119 12.22 8.84 17.27; H120 12.44 8.97 18.33; H121 12.17 7.77 17.06; H122 13.05 9.26 16.69"}, "notes_on_the_results": {"doubts": ["The path's start lies 0.73 eV above the adsorbed complex. No path up to it was converged, so a higher saddle may lie there.", "By the adsorbed complex, Al17–F54 formed too. The equation doesn't show that, and the energies include it.", "In the adsorbed complex, from which the barrier counts, the gas is bonded to Al35 and not to the reacting site. It binds there by 1.06 eV in r²SCAN+rVV10, so much of that value may be its release, and not the reaction's own barrier."]}, "run_times": ["search for a molecule's low forms with the learned potential OrbMol-v2, 2 runs (14 atoms): 22 to 32 s each on 8 vCPUs (AMD EPYC).", "search for the step's paths with the learned potential PET-MAD and D3(BJ) (122 atoms): 5,136 s on 16 vCPUs (AMD EPYC).", "r²SCAN+rVV10 relaxation, with the learned potential PET-MAD choosing the steps, 24 runs (108 to 122 atoms): 36 to 246 s each on 16 vCPUs (AMD EPYC, AMD EPYC 9755, Intel Xeon, Intel Xeon 6975P-C).", "r²SCAN+rVV10 single point, with a search for lower electronic states, 27 runs (108 to 122 atoms): 51 to 262 s each on 16 vCPUs (AMD EPYC, AMD EPYC 9755, Intel Xeon, Intel Xeon 6975P-C).", "r²SCAN+rVV10 relaxation of a molecule in the DFT code, with the learned potential PET-MAD choosing the steps, 3 runs (14 atoms): 24 to 39 s each on 8 vCPUs (AMD EPYC, Intel Xeon).", "r²SCAN+rVV10 single point of a molecule in the DFT code, with a search for lower electronic states, 5 runs (14 atoms): 28 to 93 s each on 8 vCPUs (AMD EPYC, Intel Xeon).", "r²SCAN+rVV10 search for saddles and their ends in the DFT code, with the learned potential PET-MAD choosing the steps (122 atoms): 1,482 s on 16 vCPUs (Intel Xeon).", "rev-vdW-DF2 single point of a molecule in the DFT code, with a search for lower electronic states, 4 runs (14 atoms): 26 to 47 s each on 8 vCPUs (AMD EPYC, Intel Xeon).", "RPBE single point of a molecule in the DFT code, with a search for lower electronic states, 4 runs (14 atoms): 9 to 30 s each on 8 vCPUs (AMD EPYC).", "HSE06-D3(BJ) single point of a molecule in the DFT code, with a search for lower electronic states, 4 runs (14 atoms): 38 to 60 s each on 8 vCPUs (AMD EPYC, Intel Xeon).", "ωB97M-V single point of a molecule in the DFT code, with a search for lower electronic states, 2 runs (14 atoms): 92 to 158 s each on 8 vCPUs (AMD EPYC).", "rev-vdW-DF2 single point, with a search for lower electronic states, 5 runs (108 to 122 atoms): 51 to 219 s each on 16 vCPUs (AMD EPYC, AMD EPYC 9755, Intel Xeon).", "RPBE single point, with a search for lower electronic states, 5 runs (108 to 122 atoms): 22 to 73 s each on 16 vCPUs (AMD EPYC, AMD EPYC 9755, Intel Xeon).", "HSE06-D3(BJ) single point, with a search for lower electronic states (108 atoms): 13 s on one H200.", "ωB97M-V single point, with a search for lower electronic states (108 atoms): 27 s on one H200.", "rev-vdW-DF2 single points on 4 structures in the DFT code, with a search for lower electronic states (122 atoms): 219 s on 16 vCPUs (AMD EPYC).", "RPBE single points on 4 structures in the DFT code, with a search for lower electronic states (122 atoms): 213 s on 16 vCPUs (Intel Xeon).", "HSE06-D3(BJ) single points on 4 structures in the DFT code, with a search for lower electronic states (122 atoms): 55 s on one H100.", "ωB97M-V single points on 4 structures in the DFT code, with a search for lower electronic states (122 atoms): 132 s on one H100.", "r²SCAN+rVV10 force constants by finite differences in the DFT code, 6 runs (108 to 122 atoms): 322 to 1,782 s each on 16 vCPUs (AMD EPYC, AMD EPYC 9755, Intel Xeon).", "r²SCAN+rVV10 force constants by finite differences in the DFT code, 2 runs (14 atoms): 152 to 211 s each on 8 vCPUs (AMD EPYC).", "search for bound states with the learned potential PET-MAD and D3(BJ) (122 atoms): 428 s on 16 vCPUs (Intel Xeon).", "HSE06-D3(BJ) single point, with a search for lower electronic states, 3 runs (108 to 122 atoms): 13 to 21 s each on one H100.", "ωB97M-V single point, with a search for lower electronic states, 3 runs (108 to 122 atoms): 32 to 42 s each on one H100.", "search for low forms with the learned potential PET-MAD and D3(BJ), 5 runs (104 to 108 atoms): 659 to 4,035 s each on 16 vCPUs (AMD EPYC, Intel Xeon).", "search for low forms with the learned potential PET-MAD and D3(BJ) (108 atoms): 3,454 s on 32 vCPUs (AMD EPYC).", "HSE06-D3(BJ) single point, with a search for lower electronic states (108 atoms): 182 s on 16 vCPUs (AMD EPYC).", "ωB97M-V single point, with a search for lower electronic states (108 atoms): 413 s on 16 vCPUs (AMD EPYC).", "r²SCAN+rVV10 relaxation of a molecule in the DFT code, with the learned potential OrbMol-v2 choosing the steps, 2 runs (14 atoms): 19 to 33 s each on 16 vCPUs (AMD EPYC).", "a run of the DFT code that needed more memory, 2 runs (14 atoms): 55 to 87 s each on 8 vCPUs (AMD EPYC).", "ωB97M-V single point of a molecule in the DFT code, with a search for lower electronic states, 2 runs (14 atoms): 18 to 19 s each on one H200."]}